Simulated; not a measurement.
{"formula": "KBaInF6", "space_group": "P-31c", "property": "refractive index and optical absorption", "method": {"name": "r²SCAN by independent particles, moved to HSE06's gap, without excitons, local fields, phonons or spin–orbit coupling", "program": "dft", "known_error": "In our tests on 54 crystals with direct gaps over 1.2 eV, it missed the refractive index measured below the gap by 3% on average, while Abbe numbers were about a quarter too high, and absorption near the edge was often only half the measured."}, "notes": ["The onsets rest on HSE06's gap, which is too narrow in such halides, and leave out excitons, which lower a real edge and so take back part of that error. In our tests on five, that gap lay from 1.5 eV under the measured edge of absorption to 0.3 above it.", "The remaining notes are on the crystal's structure and ground state.", "The gap of a halide in r²SCAN is typically 25 to 35% too narrow, by our tests."], "values": {"refractive_index_at_long_wavelengths": 1.45, "electronic_permittivity": 2.09, "refractive_index_at_589_nm": 1.45, "refractive_index_at_589_nm_by_polarisation": {"across c": 1.46, "along c": 1.43}, "birefringence_at_long_wavelengths": 0.028, "birefringence_at_589_nm": 0.029, "abbe_number": 86, "onset_of_direct_absorption_at_1_per_μm_eV": 7.63, "onset_above_band_gap_eV": 0.14, "onset_of_direct_absorption_at_10_per_μm_eV": 8.31, "direct_absorption_at_589_nm_per_μm": 0, "efficiency_of_an_ideal_solar_cell_0.5_μm_thick_by_direct_absorption_percent": 0.0}, "structure": {"cell": {"a": 6.526, "c": 8.8}, "sites": [["K", "2b", 0, 0, 0], ["Ba", "2c", "1/3", "2/3", 0.25], ["In", "2d", "2/3", "1/3", 0.25], ["F", "12i", 0.0614, 0.395, 0.6256]], "relaxed_in": "r²SCAN", "starting_structure": "a calculated one from the Alexandria database"}, "ground_state": {"method": "r²SCAN", "program": "dft", "energy_above_hull_meV_per_atom": 85, "magnetic_order": "none"}, "notes_on_the_results": {"notes": ["Every transition is moved up by 1.38 eV, which makes the least direct gap 7.49 eV, as in HSE06. That is also its band gap.", "The transition across r²SCAN's least direct gap, at Γ, is weak: its Kane energy 2|p|²/m is 0.81 eV, as a mean over polarisations (0.30 across c and 1.8 along c). That is summed over the 3 transitions within about 0.03 eV of the lowest. The first transition at that point whose mean Kane energy is 1 eV or more lies 0.40 eV higher.", "Some polarisation reaches 1 per μm at 7.54 eV, and at 7.95 eV all of them do, a spread of 0.41 eV. By axis, it is first reached at 7.95 eV across c and 7.54 eV along c.", "Up to 14 eV, the mean ε₂, smoothed by 0.1 eV, has peaks of 1.1 at 9.5 eV, 1.8 at 11.0 eV, 1.5 at 11.6 eV and 1.9 at 12.7 eV."]}, "run_times": {"this_property": ["HSE06 single point with band energies (18 atoms, 3×3×3 k-mesh, bands at 5 k-points): 32 s on 16 vCPUs (Intel Xeon).", "r²SCAN single point with independent-particle optics (18 atoms, 81 k-points, 154 bands, k·p interpolation between the k-points): 79 s on 4 vCPUs (Intel Xeon).", "r²SCAN single point with independent-particle optics (18 atoms, 81 k-points, 1 k-point for the optics, 53 empty bands): 61 s on 4 vCPUs (Intel Xeon).", "Together these used 18 vCPU-minutes."]}}